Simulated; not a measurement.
{"formula": "Rb4Np3PuSe8", "space_group": "R-3m", "property": "effective masses", "method": {"name": "r²SCAN+rVV10 without spin–orbit coupling or phonons, as the bare bands' conductivity masses, averaged over each edge's carriers at 300 K", "program": "The DFT code and BoltzTraP2 26.3.1", "known_error": "We have no test on magnets or on bands as narrow as its electrons', whose masses depend strongly on the functional, and whose real carriers often hop as small polarons."}, "notes": ["A carrier's mass is the harmonic mean over directions.", "The distance to the next band is the least at one k-point, among the states within 0.1 eV of the edge.", "The masses are averaged over magnetic domains.", "A density-of-states mass is that of one band with both spins which would hold as many carriers.", "The moments are held in their order, which a real crystal may have lost at 300 K. Another order, even of nearly the same energy, can halve or double a heavy mass.", "Values are capped at 50 mₑ. A heavier mass is only rough, and the interpolation's noise can make it far too light.", "The calculated cell is nearly 4 copies of a smaller one. That folds the bands, so the next band can be the same one, brought from another wavevector.", "In reality an actinide's 5f bands are much changed by spin–orbit coupling and by correlation, which are left out, so the figures for any edge that is made of them are only a rough guide.", "The remaining notes are on the crystal's structure and ground state.", "A partly filled 5f shell has several states in r²SCAN, and a calculation can end in one that is up to 0.1 eV per atom above the lowest, with another gap and another ranking of the magnetic orders.", "The ground state's moments on neptunium and plutonium are the spins alone, without the orbital moments that spin–orbit coupling brings. The real moments on neptunium and plutonium, and their order, may be quite different, or they may vanish.", "r²SCAN puts the filled 5f levels of neptunium and plutonium too high and the empty ones too low, so the real gap may be much wider than r²SCAN's.", "r²SCAN+rVV10 can choose the wrong magnetic order, or give one to a crystal that really has none."], "caution": "Some of these results are doubtful; see the notes after them.", "structure": {"cell": {"a": 8.653, "c": 23.642}, "sites": [["Rb", "3a", 0, 0, 0], ["Rb", "9e", 0.5, 0, 0], ["Np", "9d", 0.5, 0, 0.5], ["Pu", "3b", 0, 0, 0.5], ["Se", "6c", 0, 0, 0.234], ["Se", "18h", 0.1668, 0.8332, 0.0998]], "relaxed_in": "r²SCAN+rVV10", "starting_structure": "a calculated one from the Alexandria database"}, "values": {"electron_mass_mₑ": 7.3, "electron_masses_by_direction_mₑ": {"in the ab plane": 5.0, "along c": "over 50"}, "electron_density_of_states_mass_mₑ": 6.3, "effective_density_of_conduction_states_at_300_K_per_cm3": 4e+20, "distance_to_the_next_conduction_band_of_its_spin_eV": 0.0, "distance_to_the_conduction_bottom_of_the_other_spin_eV": 0.81, "hole_mass_mₑ": 0.91, "hole_masses_by_direction_mₑ": {"in the ab plane": 0.61, "along c": 18}, "hole_density_of_states_mass_mₑ": 1.2, "effective_density_of_valence_states_at_300_K_per_cm3": 3.3e+19, "distance_to_the_next_valence_band_of_its_spin_eV": 0.12, "distance_to_the_valence_top_of_the_other_spin_eV": 1.78}, "ground_state": {"method": "r²SCAN+rVV10", "program": "dft", "energy_above_hull_meV_per_atom": 0, "magnetic_order": "ferromagnetic", "kind_of_order_is_decided_in_this_method": false}, "notes_on_the_results": {"notes": ["Electrons: 5.04 mₑ in the ab plane and 84 along c, with a harmonic mean of 7.35. Their density-of-states mass, that of one band with both spins which would hold as many carriers as all their valleys do, is 6.30 mₑ. At the edge's own wavevector, the next band of its spin lies 0.13 eV higher. Among the states within 0.1 eV of the edge, that vertical distance falls to zero. The other spin's edge lies about 0.81 eV higher.", "The gap of these bands, 0.41 eV, is well under HSE06's, 1.46, so their edges may be other states than the real ones, or have other shapes.", "The remaining notes are on the crystal's structure and ground state.", "A distortion to a lower symmetry strains the crystal by up to 0.2%, which is averaged out in the structure that is given."]}, "run_times": {"this_property": ["r²SCAN+rVV10 single point with band energies, 5 runs (16 atoms, 108 k-points, spin-polarised): from 8.4 min (bands at 39 k-points) to 20 min (bands at 320 k-points) on 16 vCPUs (Intel Xeon), summing to 72 min.", "BoltzTraP2, band interpolation and Boltzmann transport (16 atoms, 11 bands, 532 irreducible k-points): 7 s on 4 vCPUs (AMD EPYC).", "Together these used 19 vCPU-hours."]}}